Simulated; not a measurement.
{"material": "amorphous SiO₂/largely crystalline HfO₂ with an oxide layer of 50% Po and 50% Y, at 3.6×10¹⁴ cations/cm²", "family": "thinner and thicker dipole layers between amorphous silica and largely crystalline hafnia", "design": {"dopant": "Y", "codopant": "Po", "share": 50, "cations": 4}, "added_cations_1e14_per_cm2": {"Po": 1.81, "Y": 1.81}, "method": "Learned potentials made this structure. NEP89 quenched the two films, and PET-MAD relaxed them, and then, with every mass set to 25 u, melted the middle of the stack at 5000 K, held it at 3200 K for 4.5 ps, cooled it to 1400 K in 9 ps and then to 100 K, and relaxed it. r²SCAN at 500 eV (PAW, Γ point, dipole correction) then relaxed it for up to 12 steps, towards 0.12 eV/Å. Atoms tagged 0 stayed where the potentials put them, and those tagged 2 moved as one body. The undoped stacks' and crystalline oxides' values were calculated beforehand in the DFT code, with the same PAW files. A threshold shift is the vacuum step of a blank, which is the same stack with a layer of HfO₂, less this stack's. The blank's layer has as many cations as this one. What HSE06 adds to the blank is taken from a blank with eight. No cell was tested for whether bonds still join the silica to the hafnia.", "check_against_measurements": "At this dose the method failed its check. With La, Al and Y, mean shifts from the blank were 0.165 V off, where predicting no shift gives 0.166, though the three came out in the measured order. From the stack with no layer, which wasn't the check's zero, they were 0.05 V off. The measured values were interpolated or scaled from other doses, and the other elements and quantities are unchecked at this one. No measured shift was compared for Po. Measured with Y alone, in other stacks: −0.14 V for 0.1 nm of its oxide, and −0.22 V for 0.7 nm (Zheng et al., IEEE Transactions on Electron Devices, 2022).", "limits": "There is no silicon channel, gate metal or fixed charge, and the layer was put at the interface by hand. The potentials have no explicit long-range electrostatics. PET-MAD's energies favour large dipoles more than r²SCAN's do, so it probably exaggerates differences between layers. The slab's free faces can set its gap. The melt's height is fixed by an assumed volume for each oxide, which the added thickness mostly repeats.", "note": "This is one small glass. Its step scatters from glass to glass by 0.6 to 1.2 V, depending on the layer, so only the mean of many is a prediction. A state's shares are as the DFT code divides it among the atoms, and another division would give other shares.", "zero_of_the_shifts": "The blank only adds HfO₂ to HfO₂, which should shift nothing, yet its vacuum step lies 0.21 ± 0.05 V from that of the stack with no layer, for an unknown cause. So the zero of these shifts is unsure by about that much, and those from the blank were mostly more negative than the measured ones.", "threshold_shift_of_all_cells_V": {"mean": -0.517, "standard_error": 0.073, "cells": 127, "mean_from_the_stack_with_no_layer": -0.297}, "r2SCAN": {"vacuum_step_hafnia_less_silica_eV": -1.791, "slab_gap_eV": 2.175, "highest_filled_state_shares": {"O": 0.94, "Si": 0.06, "Hf": 0.0, "Po": 0.0, "Y": 0.0}, "lowest_empty_state_shares": {"O": 0.45, "Si": 0.01, "Hf": 0.03, "Po": 0.5, "Y": 0.01}, "threshold_shift_V": -0.091, "largest_force_left_eV_per_angstrom": 0.116, "dopants": {"Po": {"effective_coordination_number": 3.4, "oxygen_bond_angstrom": 2.046, "share_of_its_oxygens_on_Si": 0.43, "share_of_its_oxygens_on_Hf": 0.43}, "Y": {"effective_coordination_number": 6.0, "oxygen_bond_angstrom": 2.299, "share_of_its_oxygens_on_Si": 0.27, "share_of_its_oxygens_on_Hf": 0.73}}, "Si_O_Si_bridges": 43, "oxygens_on_one_Si": 10, "O_O_bonds": 0}, "structure_from_the_learned_potentials": {"cell_angstrom": [10.5, 10.5, 28.0], "elements": "O O Si O O O O Si O O O Si O O O Si O Si Si O O O O O O O Si O Si Si O O O Si O O Si O Si O Si O O O O Si O O Si O Si O O O O Si O O Si O O Si Si O O Si Si O Si Si O O O Hf O Hf O Hf Hf Hf Hf Hf O O O O O Hf O O O O O O O Hf O Hf O Hf O Hf O O Hf O Hf O Hf O O O Hf O O O O Hf O O O O O Hf O Hf Hf O O O Hf O Hf O O O O Hf O Hf O O O O Po O O Y O Y O O O O Po", "tags": "01110110011110011111010011011001010100000110011000001100011110110000110111122212122222121112121122212221112212111122212212121121121111112222212111111111111", "positions_angstrom": [[8.967, 6.445, 8.282], [5.278, 2.854, 13.456], [3.454, 6.007, 12.858], [4.89, 6.835, 9.789], [9.405, 0.626, 8.168], [8.029, 7.511, 13.102], [9.272, 4.834, 10.4], [9.169, 3.607, 6.413], [5.308, 5.463, 5.454], [4.05, 3.762, 15.454], [7.643, 0.592, 13.031], [7.133, 7.153, 11.799], [3.692, 9.207, 9.997], [7.286, 8.563, 8.046], [1.901, 3.538, 7.695], [3.159, 3.359, 11.248], [9.162, 0.484, 10.855], [2.035, 4.365, 9.028], [10.059, 10.396, 9.519], [1.078, 10.49, 9.885], [4.008, 9.13, 7.535], [3.621, 4.704, 9.156], [6.119, 5.39, 7.887], [0.86, 5.498, 8.955], [2.8, 2.464, 12.592], [6.683, 1.138, 10.554], [3.455, 10.267, 8.53], [8.164, 2.88, 11.771], [4.158, 1.691, 13.203], [6.698, 5.622, 6.335], [3.082, 10.198, 5.373], [10.24, 7.734, 14.619], [2.336, 0.606, 7.706], [7.934, 1.272, 11.564], [7.866, 4.524, 5.988], [7.289, 9.522, 15.271], [9.377, 0.523, 6.541], [7.292, 7.122, 5.979], [1.704, 3.716, 6.092], [3.676, 7.601, 5.239], [1.979, 0.696, 6.111], [3.607, 0.962, 14.534], [5.79, 8.085, 11.723], [3.804, 6.419, 7.419], [4.608, 0.813, 9.053], [5.256, 4.187, 14.452], [4.537, 2.796, 10.648], [8.884, 2.026, 6.089], [8.414, 7.812, 8.956], [9.402, 3.874, 7.998], [4.685, 5.792, 8.61], [0.396, 0.261, 5.964], [1.839, 3.368, 10.304], [3.416, 7.391, 12.016], [2.661, 4.949, 5.529], [9.754, 5.168, 8.903], [0.123, 4.007, 5.731], [2.118, 5.893, 13.806], [7.923, 0.372, 14.657], [7.099, 5.458, 11.841], [7.874, 7.438, 10.41], [7.172, 8.71, 6.412], [8.406, 4.474, 11.705], [4.601, 0.67, 12.008], [8.358, 9.813, 6.043], [4.127, 9.036, 5.918], [3.829, 6.07, 5.836], [2.122, 2.226, 5.535], [4.394, 8.001, 10.824], [5.088, 1.267, 10.538], [5.762, 9.239, 5.746], [9.632, 8.821, 9.254], [9.61, 0.066, 14.56], [7.407, 3.185, 16.878], [2.218, 7.53, 17.068], [3.779, 9.559, 21.226], [0.278, 5.678, 22.706], [2.026, 1.722, 22.33], [3.966, 8.3, 17.518], [7.274, 4.315, 21.236], [5.65, 5.775, 18.636], [2.027, 6.975, 22.334], [9.017, 5.725, 20.755], [7.279, 8.123, 22.761], [9.015, 0.474, 20.743], [0.277, 8.12, 22.757], [3.657, 9.756, 19.055], [0.277, 4.312, 21.232], [7.052, 1.752, 18.314], [7.602, 1.724, 15.489], [5.611, 4.069, 17.457], [5.53, 8.444, 20.945], [3.875, 7.02, 18.99], [2.026, 5.724, 20.751], [8.665, 7.181, 16.71], [1.723, 0.692, 14.974], [7.274, 2.87, 22.759], [7.276, 9.561, 21.226], [9.023, 3.198, 20.943], [8.899, 5.976, 18.597], [9.026, 8.445, 20.942], [0.276, 9.56, 21.228], [7.271, 0.428, 22.701], [0.22, 4.574, 18.983], [7.24, 8.618, 17.168], [0.312, 10.269, 19.068], [9.022, 1.724, 22.329], [5.525, 3.198, 20.945], [2.09, 0.616, 18.576], [5.528, 5.727, 20.753], [1.71, 2.365, 17.742], [6.756, 4.427, 15.082], [0.263, 3.677, 17.048], [4.791, 5.599, 13.71], [3.778, 0.425, 22.699], [2.028, 3.195, 20.94], [0.277, 2.868, 22.752], [8.922, 0.617, 18.614], [5.524, 0.475, 20.741], [3.777, 8.119, 22.757], [7.359, 4.591, 19.156], [2.027, 8.445, 20.942], [7.256, 9.795, 19.086], [5.528, 6.974, 22.339], [5.522, 7.141, 16.974], [3.594, 3.494, 17.37], [5.525, 1.721, 22.329], [7.243, 7.129, 18.812], [3.717, 4.559, 19.108], [0.269, 0.427, 22.699], [5.54, 0.528, 18.669], [9.347, 4.847, 13.015], [1.953, 6.094, 18.637], [4.004, 1.689, 18.225], [2.04, 4.818, 17.104], [0.931, 2.556, 15.143], [7.274, 5.678, 22.717], [9.026, 6.975, 22.338], [3.774, 2.867, 22.759], [3.777, 4.311, 21.233], [2.024, 0.472, 20.746], [9.436, 2.212, 17.54], [3.777, 5.677, 22.708], [5.434, 9.745, 17.167], [10.067, 9.062, 13.145], [0.002, 4.941, 15.31], [1.408, 9.789, 13.672], [8.516, 6.046, 14.804], [8.994, 9.742, 17.245], [0.178, 8.384, 16.748], [0.151, 7.11, 18.591], [8.81, 4.638, 16.987], [1.837, 10.227, 16.717], [3.309, 4.862, 11.744], [0.86, 4.208, 13.668]]}, "structure_after_r2SCAN": {"cell_angstrom": [10.5, 10.5, 28.0], "elements": "O O Si O O O O Si O O O Si O O O Si O Si Si O O O O O O O Si O Si Si O O O Si O O Si O Si O Si O O O O Si O O Si O Si O O O O Si O O Si O O Si Si O O Si Si O Si Si O O O Hf O Hf O Hf Hf Hf Hf Hf O O O O O Hf O O O O O O O Hf O Hf O Hf O Hf O O Hf O Hf O Hf O O O Hf O O O O Hf O O O O O Hf O Hf Hf O O O Hf O Hf O O O O Hf O Hf O O O O Po O O Y O Y O O O O Po", "tags": "01110110011110011111010011011001010100000110011000001100011110110000110111122212122222121112121122212221112212111122212212121121121111112222212111111111111", "positions_angstrom": [[8.967, 6.445, 8.282], [5.261, 3.056, 13.287], [3.303, 6.117, 12.769], [4.894, 6.906, 9.722], [9.405, 0.626, 8.168], [7.885, 7.748, 13.014], [9.251, 4.936, 10.4], [9.169, 3.607, 6.413], [5.308, 5.463, 5.454], [3.972, 3.957, 15.275], [7.385, 0.871, 12.913], [7.01, 7.282, 11.75], [3.553, 9.255, 9.938], [7.286, 8.563, 8.046], [1.901, 3.538, 7.695], [2.972, 3.308, 11.307], [8.997, 0.561, 10.851], [2.02, 4.36, 9.033], [9.978, 10.442, 9.567], [0.935, 10.581, 10.097], [4.008, 9.13, 7.535], [3.58, 4.769, 9.217], [6.119, 5.39, 7.887], [0.86, 5.498, 8.955], [2.77, 2.346, 12.642], [6.667, 1.564, 10.395], [3.455, 10.267, 8.53], [8.23, 3.063, 11.813], [4.3, 1.75, 13.127], [6.698, 5.622, 6.335], [3.082, 10.198, 5.373], [10.171, 8.146, 14.496], [2.336, 0.606, 7.706], [7.85, 1.511, 11.491], [7.866, 4.524, 5.988], [7.102, 9.869, 15.111], [9.377, 0.523, 6.541], [7.292, 7.122, 5.979], [1.704, 3.716, 6.092], [3.676, 7.601, 5.239], [1.979, 0.696, 6.111], [3.864, 1.034, 14.496], [5.653, 8.198, 11.662], [3.804, 6.419, 7.419], [4.608, 0.813, 9.053], [5.18, 4.392, 14.271], [4.354, 2.859, 10.635], [8.884, 2.026, 6.089], [8.414, 7.812, 8.956], [9.402, 3.874, 7.998], [4.685, 5.792, 8.61], [0.396, 0.261, 5.964], [1.729, 3.341, 10.284], [3.26, 7.398, 11.803], [2.661, 4.949, 5.529], [9.754, 5.168, 8.903], [0.123, 4.007, 5.731], [2.023, 6.156, 13.777], [7.757, 0.713, 14.514], [7.001, 5.581, 11.81], [7.765, 7.479, 10.363], [7.172, 8.71, 6.412], [8.356, 4.667, 11.706], [4.721, 0.743, 11.924], [8.358, 9.813, 6.043], [4.127, 9.036, 5.918], [3.829, 6.07, 5.836], [2.122, 2.226, 5.535], [4.307, 8.053, 10.72], [5.08, 1.419, 10.462], [5.762, 9.239, 5.746], [9.598, 8.846, 9.315], [9.421, 0.415, 14.363], [7.275, 3.653, 16.67], [2.039, 8.094, 16.888], [3.604, 10.178, 21.063], [0.102, 6.297, 22.543], [1.851, 2.341, 22.166], [3.786, 8.883, 17.322], [7.1, 4.934, 21.073], [5.473, 6.344, 18.467], [1.852, 7.594, 22.171], [8.842, 6.344, 20.591], [7.104, 8.742, 22.598], [8.84, 1.093, 20.58], [0.102, 8.739, 22.594], [3.508, 10.332, 18.902], [0.102, 4.931, 21.068], [6.881, 2.312, 18.157], [7.462, 2.066, 15.365], [5.461, 4.658, 17.272], [5.355, 9.063, 20.782], [3.691, 7.622, 18.809], [1.851, 6.343, 20.588], [8.53, 7.713, 16.579], [1.918, 1.164, 14.755], [7.099, 3.489, 22.595], [7.101, 10.18, 21.063], [8.848, 3.817, 20.779], [8.722, 6.546, 18.428], [8.851, 9.064, 20.779], [0.101, 10.179, 21.064], [7.096, 1.047, 22.537], [0.047, 5.16, 18.824], [7.054, 9.136, 17.02], [0.144, 10.816, 18.875], [8.848, 2.343, 22.165], [5.35, 3.817, 20.782], [1.937, 1.17, 18.422], [5.353, 6.346, 20.589], [1.536, 2.96, 17.751], [6.653, 4.708, 14.901], [0.122, 4.205, 16.987], [4.7, 5.782, 13.522], [3.603, 1.044, 22.536], [1.853, 3.814, 20.776], [0.102, 3.487, 22.588], [8.745, 1.157, 18.444], [5.349, 1.094, 20.578], [3.602, 8.738, 22.593], [7.179, 5.188, 19.015], [1.852, 9.064, 20.779], [7.087, 10.37, 18.934], [5.353, 7.593, 22.176], [5.337, 7.692, 16.81], [3.47, 4.043, 17.219], [5.35, 2.34, 22.166], [7.071, 7.704, 18.656], [3.577, 5.149, 18.946], [0.094, 1.046, 22.536], [5.374, 1.083, 18.506], [9.274, 5.159, 12.972], [1.806, 6.677, 18.45], [3.845, 2.237, 18.023], [1.924, 5.364, 16.937], [1.023, 2.961, 15.049], [7.099, 6.297, 22.553], [8.851, 7.594, 22.175], [3.599, 3.486, 22.595], [3.602, 4.93, 21.07], [1.849, 1.091, 20.583], [9.264, 2.745, 17.353], [3.602, 6.296, 22.545], [5.284, 10.3, 17.016], [10.055, 9.471, 13.016], [-0.12, 5.294, 15.207], [1.326, 10.23, 13.595], [8.466, 6.488, 14.718], [8.793, 10.297, 17.071], [0.003, 8.971, 16.592], [-0.006, 7.675, 18.413], [8.618, 5.166, 16.843], [1.806, 10.804, 16.547], [2.997, 4.801, 11.878], [0.756, 4.54, 13.611]]}, "run_times": ["melt and quench of 2 cells with the learned potential PET-MAD, 64 runs (155 atoms): 2,011 to 4,575 s each on 4 vCPUs (AMD EPYC, Intel Xeon).", "r²SCAN relaxation, 128 runs (155 atoms): 317 to 1,698 s each on 16 vCPUs (AMD EPYC, Intel Xeon).", "HSE06 single point, 4 runs (155 atoms): 602 to 861 s each on 16 vCPUs (AMD EPYC)."]}